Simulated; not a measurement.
{"formula": "Ag2CuCoO4", "space_group": "P2/m", "property": "magnetic ground state among collinear orders", "method": {"name": "r²SCAN+U (U = 3 eV on Cu and 2.3 eV on Co)", "program": "dft", "known_error": "It can choose the wrong order, or give one to a crystal that really has none, and on three antiferromagnets of divalent Cu in our tests, r²SCAN with a U made the strongest coupling 1.3 to 1.9 times the measured one. Its competing phases and elements may have used one too. Put on one zero, their energies agreed within 0.13 meV per atom in nine of ten, but about one magnetic run in fifty ended in another state."}, "notes": ["The moments are spins alone, and a site's is that within a sphere whose radius is about 0.4 of its atom's shortest bond.", "A label such as O1 counts that element's sites, in the structure's order.", "In our tests on ten oxides and oxychlorides of divalent Cu, the gap in r²SCAN with a U missed measured ones by 0.4 eV on average, and was from 1.0 too narrow to 0.4 too wide.", "Where Cu is beyond divalent, the gap and the moments can be false: r²SCAN with a U gave both to LaCuO₃, whose films are paramagnetic metals (Wang et al., arXiv:2504.07369, 2025)."], "caution": "Some of these results are doubtful; see the notes after them.", "structure": {"cell": {"a": 5.061, "b": 2.908, "c": 6.363, "beta": 105.47}, "sites": [["Ag", "1a", 0, 0, 0], ["Ag", "1e", 0.5, 0.5, 0], ["Cu", "1f", 0, 0.5, 0.5], ["Co", "1g", 0.5, 0, 0.5], ["O", "2m", 0.1246, 0, 0.3384], ["O", "2n", 0.3975, 0.5, 0.6595]], "relaxed_in": "r²SCAN+U (U = 3 eV on Cu and 2.3 eV on Co)", "starting_structure": "a calculated one, made by putting other elements into a structure from the Materials Project or the Crystallography Open Database and relaxing it with the learned potential PET-OMat"}, "values": {"magnetic_order": "antiferromagnetic", "kind_of_order_is_decided_in_this_method": true, "net_moment_μB_per_formula_unit": 0.0, "site_moments_μB": {"Cu": [0.94, -0.94], "O1": [0.28, -0.28], "O2": [0.14, -0.14]}, "list_of_orders": [{"order": "the ground state's order (spins opposed in none of the Cu–Cu pairs at 2.91 Å and all at 5.07 Å)", "energy_meV_per_magnetic_atom": -35}, {"order": "parallel spins", "energy_meV_per_magnetic_atom": 0}, {"order": "no moments", "energy_meV_per_magnetic_atom": 551}, {"order": "Co opposed to Cu (spins opposed in none of the Cu–Cu pairs at 2.91 Å, all of the Co–Cu pairs at 2.92 Å, none of the Cu–Cu pairs at 5.07 Å and all of the Co–Cu pairs at 6.35 Å) (1.8 μB on Co)", "energy_meV_per_magnetic_atom": 668}, {"order": "spins opposed in all of the Cu–Cu pairs at 2.91 Å, half of the Co–Cu pairs at 2.92 Å, all of the Cu–Cu pairs at 5.07 Å and half of the Co–Cu pairs at 6.35 Å (1.7 μB on Co)", "energy_meV_per_magnetic_atom": 746}]}, "ground_state": {"method": "r²SCAN+U", "program": "dft", "energy_above_hull_meV_per_atom": 13}, "notes_on_the_results": {"notes": ["By their coarse meshes of k-points, the list's energies can be several meV off.", "Spins are parallel out to 2.91 Å, and opposed in all of the Cu–Cu pairs at 5.06 Å and in none at 5.82 Å. The spins form alternating (100) layers, 4.9 Å apart.", "This is the lowest state found from 21 collinear starts. The list's distances and energies, per Cu, are from rougher runs with fewer k-points, on the structure relaxed from parallel spins. With the two compared states relaxed and with the full k-points, this state lies 36 meV per Cu below parallel spins. The list leaves out further states, from +674 up. In the list, the states at 0, +551, +668 and +746 are metals.", "A run that starts from free atoms' orbitals, with high parallel spins, ends instead in a metal with moments of 1.8 μB. That lies 92 meV per atom above the lowest state that a search of the orbitals finds, with both on a starting guess that a learned potential had relaxed and DFT hadn't."]}}